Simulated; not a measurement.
{"formula": "CrGeTe3", "space_group": "R-3", "property": "vacancy", "of": {"defect": "Ge vacancy", "charge": 0}, "method": {"name": "r²SCAN+rVV10 supercell, relaxed in a fixed cell", "program": "dft", "known_error": "In 25 pure metals the vacancy's energy was 0.3 eV from the measured one on average and up to 1.1 eV off, and five vacancies other than O's in compounds with a gap were 0.2 to 1.1 eV too low; no alloy or metallic compound was checked, and of magnetic compounds only two oxides, whose O vacancies were 0.3 and 0.9 eV too high."}, "notes": ["It is in a ferromagnetic supercell of 70 atoms that repeats every 12.6 Å.", "In the compound the chemical potential of Ge is at most its element's, and wherever it is lower, the vacancy costs less by as much.", "Only the neutral defect was calculated, though in a crystal with a gap a charged one may cost less.", "The values leave out spin–orbit coupling.", "The remaining notes are on the crystal's structure and ground state.", "Without a U, the gap in r²SCAN+rVV10 of a compound with moments on an open d shell can be several times too narrow.", "With spin–orbit coupling a gap in r²SCAN+rVV10 is usually too narrow, so it needn't be nearer the real one than the gap without.", "r²SCAN+rVV10 can choose the wrong magnetic order, or give one to a crystal that really has none."], "values": {"formation_energy_with_its_atom_put_in_its_element_eV": 1.48, "the_same_with_no_atom_moved_eV": 2.49, "element_as": "Ge (space group Fd-3m)", "change_of_net_moment_muB": -2.0}, "structure": {"cell": {"a": 6.875, "c": 20.768}, "sites": [["Cr", "6c", 0, 0, 0.1658], ["Ge", "6c", 0, 0, 0.4427], ["Te", "18f", -0.0029, 0.3671, 0.583]], "relaxed_in": "r²SCAN+rVV10", "starting_structure": "a measured one from the Crystallography Open Database"}, "ground_state": {"method": "r²SCAN+rVV10", "program": "dft", "energy_above_hull_meV_per_atom": 0, "magnetic_order": "ferromagnetic"}, "notes_on_the_results": {"notes": ["Relaxing moves the nearest atoms: 1 Ge by 0.40 Å inwards; 3 Te by between 0.57 Å inwards and 0.01 Å outwards. The only distance that shortens by 0.4 Å or more, to under 3.6 Å, is Ge–Te, from 3.86 to 2.66 Å.", "The crystal's gap in r²SCAN+rVV10 is 0.59 eV, and the vacancy leaves 1.0 empty states in it, about 0.3 eV above the valence band. Further empty levels lie down to about 0.1 eV under the conduction band.", "A learned potential (PET-OMat) gave DFT its first guess, and found no other low minimum by pushing the atoms around this vacancy. Two further starting structures for DFT had a new bond between two of the vacancy's anions, or one anion moved into the empty site. One of the first kind gave the lowest form, though those anions moved apart again. Also relaxed: the same site from its first guess, 0.16 eV higher (its largest move is Ge's 1.19 Å and its shortest new contact is Ge–Te at 2.79 Å); the same site from a starting structure with an anion in the empty site, 0.28 eV higher (its largest move is Te's 2.12 Å, its shortest new contact is Ge–Te at 2.62 Å and its highest filled level lies about 0.2 eV above the valence band)."]}, "run_times": {"this_property": ["The learned potential PET-OMat, relaxations of a supercell with a vacancy (69 atoms, 1 defect position): 31 s on 16 vCPUs (Intel Xeon).", "r²SCAN+rVV10 relaxation in a fixed cell, 5 runs (2×2×2 k-mesh, spin-polarised): from 1.7 min (69 atoms, 4 steps) to 3.6 min (69 atoms, 8 steps) on 16 vCPUs (AMD EPYC), summing to 14 min.", "r²SCAN+rVV10 single point, 8 runs (spin-polarised): from 10 s (10 atoms, 189 k-points) to 4.2 min (69 atoms, 3×3×3 k-mesh) on 16 vCPUs (AMD EPYC), summing to 13 min.", "r²SCAN+rVV10 single point (10 atoms, 56 k-points, spin-polarised): 19 s on 4 vCPUs (AMD EPYC).", "Together these used 7.4 vCPU-hours.", "Its runs, timed or not, include those on the perfect crystal, but not any shared ones behind its element's energy."]}}